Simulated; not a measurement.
{"formula": "CrZrO4", "space_group": "P1", "property": "Bader charges", "method": {"name": "r²SCAN+U (U = 1 eV on Cr), with Bader's analysis of the density", "program": "our DFT code", "known_error": "In our tests on over 100 crystals, our DFT code's and VASP's mean charges of an element differed by 0.01 e in the median, and by about 0.3 e at most, in perchlorates, where our DFT code's match a calculation with all the electrons."}, "notes": ["Sites are numbered by element in the order of the structure's list, and are given only where an element's atoms differ by 0.05 e or more.", "A Bader charge is not an oxidation state: in a salt it's usually smaller, and in an alloy it also counts how the atoms share the space.", "Our own script averages the atoms' charges, and gives any maximum of the density on a bond between two like atoms of a non-metal or metalloid to those atoms.", "The remaining notes are on the crystal's structure and ground state.", "r²SCAN+U can choose the wrong magnetic order, or give one to a crystal that really has none."], "structure": {"cell": {"a": 4.735, "b": 4.859, "c": 11.588, "alpha": 90.51, "beta": 90.6, "gamma": 90.01}, "sites": [["Cr", "1a", 0, 0, 0], ["Cr", "1a", 0.0017, 0.5059, 0.1442], ["Cr", "1a", 0.504, 0.9711, 0.5004], ["Cr", "1a", 0.5254, 0.4897, 0.6439], ["Zr", "1a", 0.0117, 0.4672, 0.409], ["Zr", "1a", 0.0251, 0.9939, 0.7351], ["Zr", "1a", 0.494, 0.497, 0.9089], ["Zr", "1a", 0.5083, 0.0104, 0.2354], ["O", "1a", 0.2276, 0.8232, 0.8823], ["O", "1a", 0.23, 0.3301, 0.2624], ["O", "1a", 0.2363, 0.2969, 0.0241], ["O", "1a", 0.2366, 0.7991, 0.1221], ["O", "1a", 0.2834, 0.7873, 0.6213], ["O", "1a", 0.2947, 0.3198, 0.7611], ["O", "1a", 0.2914, 0.2979, 0.5211], ["O", "1a", 0.2932, 0.8263, 0.386], ["O", "1a", 0.7294, 0.6435, 0.7582], ["O", "1a", 0.7318, 0.1457, 0.3833], ["O", "1a", 0.7349, 0.1656, 0.6243], ["O", "1a", 0.743, 0.6755, 0.5219], ["O", "1a", 0.7849, 0.6753, 0.0185], ["O", "1a", 0.7852, 0.1765, 0.1236], ["O", "1a", 0.7921, 0.1467, 0.8864], ["O", "1a", 0.7907, 0.649, 0.2569]], "relaxed_in": "r²SCAN+U (U = 1 eV on Cr)", "starting_structure": "a calculated one from the Materials Project"}, "values": {"mean_charges_e": {"Cr": 2.09, "Zr": 2.73, "O": -1.21}, "charges_of_unlike_sites_e": {"O1": -1.26, "O2": -1.26, "O3": -1.19, "O4": -1.18, "O5": -1.18, "O6": -1.26, "O7": -1.22, "O8": -1.16, "O9": -1.16, "O10": -1.26, "O11": -1.22, "O12": -1.18, "O13": -1.21, "O14": -1.21, "O15": -1.16, "O16": -1.16}, "mean_basin_volumes_Å3": {"Cr": 6.7, "Zr": 10.3, "O": 12.4}}, "ground_state": {"method": "r²SCAN+U", "program": "our DFT code", "energy_above_hull_meV_per_atom": 78, "magnetic_order": "ferromagnetic"}, "notes_on_the_results": {"notes": ["The remaining notes are on the crystal's structure and ground state.", "In our tests on oxides of tetravalent or pentavalent Cr, so narrow a gap in r²SCAN with a U was typically a quarter of HSE06's. So it may be several times too narrow, though the only one that we could set against measurement was too wide."]}, "run_times": {"this_property": ["Our DFT code, r²SCAN+U single point with Bader charges (24 atoms, 144 k-points, spin-polarised): 1.8 min on 16 vCPUs (AMD EPYC)."]}}